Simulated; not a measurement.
{"material": "amorphous SiO₂/largely crystalline HfO₂ with an oxide layer of 75% Mg and 25% Sc", "family": "dipole layers between amorphous silica and largely crystalline hafnia", "design": {"dopant": "Mg", "codopant": "Sc", "share": 25}, "added_cations_1e14_per_cm2": {"Mg": 5.44, "Sc": 1.81}, "method": "Learned potentials made this structure. NEP89 quenched the two films, and PET-MAD relaxed them, and then, with every mass set to 25 u, melted the middle of the stack at 5000 K, held it at 3200 K for 4.5 ps, cooled it to 1400 K in 9 ps and then to 100 K, and relaxed it. r²SCAN at 500 eV (PAW, Γ point, dipole correction) then relaxed it for up to 12 steps, towards 0.12 eV/Å. Atoms tagged 0 stayed where the potentials put them, and those tagged 2 moved as one body. The undoped stacks' and crystalline oxides' values were calculated beforehand in the DFT code, with the same PAW files. A threshold shift is the vacuum step of a blank, which is the same stack with a layer of HfO₂, less this stack's.", "check_against_measurements": "This method missed its check: for six elements, differences between mean shifts were 0.32 V off, where 0.25 was allowed and predicting no change gives 0.44. That supports a large change's direction, and not its size. The other quantities are unchecked. Measured with Sc alone, in other stacks: −0.05 V for a whole film of its oxide, with fixed charge taken out (Adachi et al., ECS Transactions 11(4), 157, 2007).", "limits": "There is no silicon channel, gate metal or fixed charge, and the layer was put at the interface by hand. The potentials have no explicit long-range electrostatics. PET-MAD's energies favour large dipoles more than r²SCAN's do, so it probably exaggerates differences between layers. The slab's free faces can set its gap. The melt's height is fixed by an assumed volume for each oxide, which the added thickness mostly repeats.", "note": "This is one small glass. Its step scatters from glass to glass by 0.6 to 1.2 V, depending on the layer, so only the mean of many is a prediction. A state's shares are as the DFT code divides it among the atoms, and another division would give other shares.", "zero_of_the_shifts": "The blank only adds HfO₂ to HfO₂, which should shift nothing, yet its vacuum step lies 0.26 ± 0.05 V from that of the stack with no layer, for an unknown cause. So the zero of these shifts is unsure by about that much, and those from the blank were mostly more negative than the measured ones.", "threshold_shift_of_all_cells_V": {"mean": -0.385, "standard_error": 0.079, "cells": 128, "mean_from_the_stack_with_no_layer": -0.121}, "r2SCAN": {"vacuum_step_hafnia_less_silica_eV": -0.943, "slab_gap_eV": 4.174, "highest_filled_state_shares": {"O": 0.92, "Si": 0.0, "Hf": 0.05, "Mg": 0.02, "Sc": 0.0}, "lowest_empty_state_shares": {"O": 0.38, "Si": 0.0, "Hf": 0.55, "Mg": 0.0, "Sc": 0.07}, "threshold_shift_V": -0.409, "largest_force_left_eV_per_angstrom": 0.09, "dopants": {"Mg": {"effective_coordination_number": 4.58, "oxygen_bond_angstrom": 2.022, "share_of_its_oxygens_on_Si": 0.33, "share_of_its_oxygens_on_Hf": 0.83}, "Sc": {"effective_coordination_number": 5.1, "oxygen_bond_angstrom": 2.076, "share_of_its_oxygens_on_Si": 0.0, "share_of_its_oxygens_on_Hf": 1.0}}, "Si_O_Si_bridges": 43, "oxygens_on_one_Si": 10, "O_O_bonds": 0}, "structure_from_the_learned_potentials": {"cell_angstrom": [10.5, 10.5, 28.0], "elements": "O O O O Si O O Si O Si O Si O O O O O Si Si O O Si Si Si O Si O O O Si O O O Si Si O O O Si O Si O O Si O Si O O Si O O O O O Si O O O O O O Si O Si Si O O O Si O O Si O O Hf O O O O O Hf O Hf Hf O O O Hf Hf O Hf Hf O O Hf Hf O O O O O O O O O Hf O O Hf Hf O O O O O O O Hf O O O Hf Hf Hf O Hf Hf O O O Hf O O O Hf O O O Hf O Hf O Hf O O O Mg O O Mg Sc O O Mg O Sc Mg O Mg O Mg", "tags": "11101010110011101010101001111111010100000111000000000001100111001111000111221212221211212222211111112212122121221211212111211122221221122111212211111111111111111", "positions_angstrom": [[10.457, 6.144, 11.687], [7.583, 8.011, 9.969], [9.742, 1.935, 12.249], [5.884, 2.443, 5.615], [0.82, 1.898, 11.816], [0.564, 1.267, 5.53], [7.291, 2.795, 12.26], [8.22, 1.629, 8.415], [9.081, 6.091, 9.329], [3.91, 5.504, 10.577], [4.979, 0.571, 7.381], [3.121, 4.092, 7.798], [6.156, 8.048, 12.513], [1.047, 9.597, 10.057], [3.368, 10.083, 11.479], [8.508, 2.124, 5.376], [8.777, 8.413, 12.249], [9.2, 8.319, 5.992], [1.725, 8.514, 9.048], [8.0, 7.351, 5.386], [5.491, 0.561, 10.098], [5.835, 0.018, 8.634], [7.463, 7.727, 11.595], [1.862, 1.843, 8.893], [3.276, 1.653, 5.746], [4.526, 7.956, 9.026], [8.319, 1.828, 9.986], [3.327, 4.884, 9.196], [1.638, 8.187, 12.224], [1.383, 6.794, 11.339], [9.175, 4.032, 10.882], [1.397, 7.099, 9.757], [7.012, 6.582, 7.664], [9.163, 5.607, 10.864], [3.934, 6.487, 6.285], [3.269, 8.922, 9.248], [9.583, 1.3, 7.612], [5.411, 6.386, 5.591], [4.66, 1.943, 6.565], [0.157, 7.94, 5.343], [6.974, 6.236, 6.062], [1.087, 0.35, 12.338], [3.226, 1.706, 9.812], [8.602, 2.614, 11.354], [1.915, 0.639, 7.801], [9.534, 1.0, 6.009], [1.792, 3.168, 7.93], [2.84, 7.321, 5.426], [8.152, 7.243, 8.624], [7.395, 0.229, 8.227], [2.162, 9.77, 5.54], [4.149, 7.168, 7.727], [7.429, 4.682, 5.744], [3.195, 5.057, 6.51], [1.643, 8.293, 5.923], [5.604, 6.989, 15.705], [4.703, 6.9, 10.23], [9.048, 9.944, 5.741], [7.467, 2.858, 7.657], [7.756, 6.068, 11.621], [8.492, 5.838, 16.938], [4.62, 0.268, 16.477], [4.41, 3.12, 7.654], [1.981, 0.748, 6.155], [4.133, 0.917, 10.914], [0.788, 1.941, 10.131], [5.725, 8.918, 8.645], [1.781, 2.937, 12.54], [7.337, 3.072, 6.049], [9.196, 7.953, 7.595], [1.437, 8.235, 7.52], [1.797, 9.686, 11.524], [3.105, 0.263, 16.989], [7.45, 8.65, 18.912], [2.134, 0.624, 22.229], [0.382, 7.022, 22.653], [5.928, 4.076, 16.777], [2.138, 9.87, 20.645], [7.245, 3.666, 18.956], [5.635, 9.878, 20.641], [9.134, 0.625, 22.227], [5.635, 7.35, 20.842], [9.232, 9.851, 18.54], [5.634, 0.627, 22.225], [3.741, 8.38, 14.951], [5.281, 3.451, 13.943], [5.634, 2.1, 20.835], [8.383, 4.329, 15.312], [7.386, 8.464, 21.125], [7.385, 4.582, 22.598], [5.634, 5.877, 22.23], [0.386, 3.21, 21.127], [3.886, 4.581, 22.601], [9.079, 3.203, 17.077], [7.333, 7.494, 17.006], [5.677, 8.737, 14.384], [0.416, 8.595, 19.026], [0.984, 6.527, 15.398], [5.824, 6.716, 18.166], [2.061, 8.281, 17.015], [0.385, 4.58, 22.598], [9.135, 7.346, 20.832], [0.414, 3.321, 19.041], [7.388, 7.024, 22.652], [7.437, 2.423, 15.258], [7.386, 3.214, 21.124], [2.135, 7.343, 20.839], [0.405, 0.468, 18.018], [3.884, 8.462, 21.129], [1.415, 4.671, 14.956], [7.385, 9.832, 22.6], [0.383, 9.829, 22.595], [0.461, 5.802, 18.37], [2.135, 2.093, 20.837], [3.826, 3.554, 19.022], [3.852, 8.738, 18.896], [3.883, 7.023, 22.657], [5.371, 4.815, 18.517], [9.136, 2.096, 20.837], [1.589, 3.63, 16.676], [3.498, 5.77, 17.663], [4.081, 7.641, 17.037], [3.884, 3.213, 21.127], [2.068, 9.755, 18.431], [7.591, 8.286, 15.082], [2.064, 4.526, 18.47], [2.134, 5.873, 22.23], [5.634, 4.628, 20.643], [3.884, 1.773, 22.653], [3.886, 9.831, 22.602], [6.134, 1.741, 13.667], [7.384, 1.774, 22.65], [9.132, 9.873, 20.642], [3.225, 4.886, 14.343], [7.12, 2.378, 17.289], [9.136, 4.623, 20.641], [0.385, 1.771, 22.656], [9.163, 8.524, 17.055], [8.872, 9.335, 13.964], [4.585, 1.714, 12.223], [9.134, 5.876, 22.224], [10.049, 4.204, 14.37], [0.386, 8.459, 21.124], [2.137, 4.622, 20.646], [7.858, 0.743, 18.208], [4.952, 0.407, 14.893], [1.786, 8.304, 14.746], [5.472, 9.323, 16.819], [5.424, 1.24, 17.491], [3.641, 3.552, 12.822], [0.272, 7.321, 17.139], [0.134, 9.302, 14.694], [2.625, 5.805, 11.574], [6.034, 10.081, 18.699], [4.827, 4.559, 11.455], [9.276, 4.595, 18.559], [0.299, 2.262, 17.375], [7.098, 5.259, 14.251], [6.462, 4.617, 12.527], [7.192, 10.444, 13.697], [5.176, 5.008, 15.103]]}, "structure_after_r2SCAN": {"cell_angstrom": [10.5, 10.5, 28.0], "elements": "O O O O Si O O Si O Si O Si O O O O O Si Si O O Si Si Si O Si O O O Si O O O Si Si O O O Si O Si O O Si O Si O O Si O O O O O Si O O O O O O Si O Si Si O O O Si O O Si O O Hf O O O O O Hf O Hf Hf O O O Hf Hf O Hf Hf O O Hf Hf O O O O O O O O O Hf O O Hf Hf O O O O O O O Hf O O O Hf Hf Hf O Hf Hf O O O Hf O O O Hf O O O Hf O Hf O Hf O O O Mg O O Mg Sc O O Mg O Sc Mg O Mg O Mg", "tags": "11101010110011101010101001111111010100000111000000000001100111001111000111221212221211212222211111112212122121221211212111211122221221122111212211111111111111111", "positions_angstrom": [[10.431, 6.202, 11.692], [7.578, 8.03, 9.93], [9.715, 1.891, 12.23], [5.884, 2.443, 5.615], [0.803, 2.001, 11.841], [0.564, 1.267, 5.53], [7.257, 2.86, 12.168], [8.22, 1.629, 8.415], [9.085, 6.082, 9.314], [3.851, 5.561, 10.541], [4.979, 0.571, 7.381], [3.121, 4.092, 7.798], [6.081, 8.045, 12.376], [1.074, 9.72, 10.052], [3.438, 10.047, 11.451], [8.508, 2.124, 5.376], [8.729, 8.407, 12.211], [9.2, 8.319, 5.992], [1.704, 8.603, 9.034], [8.0, 7.351, 5.386], [5.518, 0.58, 10.096], [5.835, 0.018, 8.634], [7.427, 7.723, 11.542], [1.862, 1.843, 8.893], [3.276, 1.653, 5.746], [4.503, 7.986, 9.008], [8.343, 1.846, 9.975], [3.269, 4.919, 9.175], [1.598, 8.282, 12.21], [1.333, 6.888, 11.328], [9.254, 4.04, 10.899], [1.317, 7.216, 9.759], [7.012, 6.582, 7.664], [9.165, 5.615, 10.855], [3.934, 6.487, 6.285], [3.259, 8.972, 9.199], [9.583, 1.3, 7.612], [5.411, 6.386, 5.591], [4.66, 1.943, 6.565], [0.157, 7.94, 5.343], [6.974, 6.236, 6.062], [1.262, 0.505, 12.339], [3.229, 1.672, 9.773], [8.603, 2.64, 11.34], [1.915, 0.639, 7.801], [9.534, 1.0, 6.009], [1.792, 3.168, 7.93], [2.84, 7.321, 5.426], [8.152, 7.243, 8.624], [7.395, 0.229, 8.227], [2.162, 9.77, 5.54], [4.149, 7.168, 7.727], [7.429, 4.682, 5.744], [3.195, 5.057, 6.51], [1.643, 8.293, 5.923], [5.482, 7.11, 15.518], [4.663, 6.94, 10.215], [9.048, 9.944, 5.741], [7.467, 2.858, 7.657], [7.731, 6.066, 11.553], [8.416, 5.982, 16.725], [4.499, 0.356, 16.302], [4.41, 3.12, 7.654], [1.981, 0.748, 6.155], [4.142, 0.918, 10.879], [0.827, 2.046, 10.161], [5.716, 8.926, 8.637], [1.624, 3.133, 12.645], [7.337, 3.072, 6.049], [9.196, 7.953, 7.595], [1.437, 8.235, 7.52], [1.839, 9.774, 11.514], [2.978, 0.349, 16.784], [7.328, 8.753, 18.684], [1.993, 0.733, 21.981], [0.241, 7.132, 22.406], [5.883, 4.203, 16.563], [1.997, 9.98, 20.397], [7.118, 3.768, 18.746], [5.494, 9.987, 20.394], [8.992, 0.734, 21.979], [5.494, 7.46, 20.594], [9.122, 9.95, 18.298], [5.493, 0.737, 21.978], [3.621, 8.476, 14.754], [5.225, 3.528, 13.841], [5.493, 2.21, 20.588], [8.253, 4.444, 15.145], [7.244, 8.574, 20.877], [7.244, 4.692, 22.351], [5.493, 5.987, 21.982], [0.245, 3.32, 20.879], [3.745, 4.691, 22.354], [8.954, 3.323, 16.882], [7.192, 7.611, 16.818], [5.537, 8.823, 14.186], [0.259, 8.683, 18.78], [0.867, 6.535, 15.107], [5.7, 6.803, 17.969], [1.9, 8.353, 16.752], [0.244, 4.69, 22.351], [8.994, 7.455, 20.585], [0.298, 3.425, 18.786], [7.247, 7.134, 22.404], [7.367, 2.464, 15.096], [7.244, 3.324, 20.877], [1.994, 7.453, 20.591], [0.26, 0.57, 17.763], [3.742, 8.572, 20.881], [1.303, 4.672, 14.61], [7.244, 9.942, 22.352], [0.242, 9.939, 22.348], [0.362, 5.91, 18.101], [1.994, 2.203, 20.59], [3.687, 3.646, 18.773], [3.642, 8.777, 18.674], [3.741, 7.132, 22.409], [5.239, 4.912, 18.287], [8.995, 2.206, 20.59], [1.452, 3.727, 16.385], [3.394, 5.843, 17.404], [3.931, 7.731, 16.832], [3.743, 3.323, 20.879], [1.904, 9.82, 18.181], [7.428, 8.433, 14.921], [1.942, 4.615, 18.191], [1.993, 5.983, 21.983], [5.493, 4.738, 20.396], [3.743, 1.883, 22.405], [3.745, 9.941, 22.354], [6.074, 1.812, 13.575], [7.242, 1.884, 22.403], [8.991, 9.983, 20.394], [3.161, 4.996, 14.18], [7.013, 2.485, 17.108], [8.994, 4.732, 20.393], [0.243, 1.881, 22.409], [9.026, 8.652, 16.802], [8.756, 9.445, 13.85], [4.482, 1.794, 12.156], [8.993, 5.986, 21.977], [9.855, 4.295, 14.141], [0.244, 8.569, 20.876], [1.996, 4.732, 20.398], [7.72, 0.848, 18.033], [4.864, 0.475, 14.725], [1.677, 8.358, 14.538], [5.332, 9.427, 16.68], [5.295, 1.376, 17.274], [3.595, 3.601, 12.758], [0.104, 7.379, 16.812], [0.032, 9.377, 14.528], [2.576, 5.896, 11.529], [5.987, 10.258, 18.485], [4.758, 4.584, 11.382], [9.178, 4.731, 18.336], [0.173, 2.37, 17.118], [6.972, 5.394, 14.105], [6.394, 4.656, 12.418], [7.074, 10.513, 13.42], [5.065, 5.138, 14.933]]}, "run_times": ["melt and quench of 2 cells with the learned potential PET-MAD, 64 runs (161 atoms): 1,972 to 5,791 s each on 4 vCPUs (AMD EPYC, Intel Xeon).", "r²SCAN relaxation, 128 runs (161 atoms): 85 to 767 s each on 16 vCPUs (AMD EPYC, Intel Xeon).", "HSE06 single point, 4 runs (161 atoms): 411 to 1,130 s each on 16 vCPUs (AMD EPYC, Intel Xeon)."]}